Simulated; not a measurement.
{"formula": "ScRuIn2", "space_group": "Cmcm", "property": "electric field gradients and quadrupole couplings", "method": {"name": "r²SCAN", "program": "dft", "known_error": "In our tests on 74 crystals, 83 quadrupole couplings of various elements lay typically 10% from the measured ones, and within 25% four times in five, though small ones can be far off."}, "notes": ["The gradients are for atoms at rest. Vzz is the tensor's principal value of largest size. A coupling is the size of eQVzz/h, for the isotope's tabulated quadrupole moment Q (Stone, IAEA, INDC(NDS)-0833, 2021).", "Spin–orbit coupling is left out, which can move the gradients at and beside In. In our tests it moved some heavy elements' by next to nothing, and Bi's in Bi₂Se₃ by over half."], "caution": "Some of these results are doubtful; see the notes after them.", "structure": {"cell": {"a": 3.332, "b": 10.494, "c": 9.057}, "sites": [["Sc", "4c", 0, 0.063, 0.25], ["Ru", "4c", 0, 0.7623, 0.25], ["In", "8f", 0, 0.3635, 0.0379]], "relaxed_in": "r²SCAN", "starting_structure": "a calculated one from the Alexandria database"}, "values": {"sites": {"Sc": {"Vzz_1e21_V_per_m2": 3.69, "asymmetry": 0.78, "isotope": "45Sc", "quadrupole_coupling_size_MHz": 19.6, "highest_NQR_line_MHz": 3.93}, "Ru": {"Vzz_1e21_V_per_m2": -8.0, "asymmetry": 0.19, "isotope": "101Ru", "quadrupole_coupling_size_MHz": 88.9, "highest_NQR_line_MHz": 26.5}, "In": {"Vzz_1e21_V_per_m2": -13.7, "asymmetry": 0.03, "Vzz_axis": "at 41° to its shortest bond (to Ru)", "isotope": "115In", "quadrupole_coupling_size_MHz": 255, "highest_NQR_line_MHz": 42.6}}}, "ground_state": {"method": "r²SCAN", "program": "dft", "energy_above_hull_meV_per_atom": 66, "magnetic_order": "none"}, "notes_on_the_results": {"notes": ["Among the atoms of In, Vzz lies along 2 different directions.", "By Löwdin's projections, In's p orbital along the axis of Vzz holds 0.90 electrons, and the two across it 0.70 each on average. These counts move charge from anions to cations, so they compare only between sites with like neighbours, and to about 0.03 electron. In our tests an imbalance of under 0.2 electron followed the gradient poorly.", "At Sc and Ru, a coarser mesh of k-points may change the gradient by up to a quarter, or by 0.04 × 10²¹ V/m² where it is small."]}, "run_times": {"this_property": ["r²SCAN single point with electric field gradients, 2 runs (8 atoms): 12 s (1,176 k-points) and 20 s (2,520 k-points) on 16 vCPUs (AMD EPYC).", "r²SCAN single point (8 atoms, 576 k-points): 29 s on 4 vCPUs (AMD EPYC).", "Together these used 10 vCPU-minutes."]}}